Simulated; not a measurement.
{"fragment": "F", "formula": "F", "face": "Ir(211)", "about": "Part of a network of reactions for the thermal atomic layer deposition of Ir on itself. The slab was cut from the crystal at rev-vdW-DF2's lattice (a = 3.859 Å), and is 8.5 Å thick, with its lowest 50% of atoms held. It has (111) terraces three atoms wide, between (100) steps. In rev-vdW-DF2's tests of this slab with Cl, CO and an adatom, a finer k-mesh than the energies' moved an energy of adsorption by up to 0.008 eV (0.4%), a wider cell (where the site was the same) by 0.009 eV (0.5%), and more held layers by 0.02 eV (1.2%), where the percentages are of those energies' mean size.", "method": "Plane-wave PAW DFT. rev-vdW-DF2 made the structures and vibrations, from starts that learned potentials proposed, and r²SCAN+rVV10, optB88-vdW and RPBE are single points on those structures. optB88-vdW is close kin to rev-vdW-DF2, so their agreement shows little, and RPBE has no dispersion, so it binds large fragments too weakly. A star marks what is adsorbed. Each fragment is alone in its cell on a clean face, where a film that grows is crowded and rough. Energies are electronic, with no zero-point energy unless they say so. The slab is Ir72, with its lowest 36 atoms held, in a cell of 1.09 nm² by 22.5 Å, with a dipole correction. Its k-mesh is 2×2 shifted for structures and 3×3 shifted for energies, which are extrapolated from a Gaussian smearing of 0.2 eV. Each energy had a search for lower electronic states. rev-vdW-DF2's also tested for a magnet, and the other methods have spin only where it found one. Free molecules and solids were relaxed in rev-vdW-DF2 too, in cells and meshes of their own, and each method has one cutoff for them and the slab. Atoms count as bonded within 1.22 times the sum of their covalent radii plus 0.1 Å, and hollows of different stacking aren't told apart. Wavenumbers are with the slab held still, so by the reduced mass the stretch of a bond to one of its atoms is too low, by up to about half where that atom is much the lighter.", "search": "The learned potential PET-MAD relaxed 32 starts, which were made by docking it at random sites. Another learned potential relaxed 48 more starts. DFT relaxed 2 of the proposed structures.", "known_errors": ["Against 9 binding energies of H, O and small molecules on Ru, Rh and Ir, derived from measurements, the mean absolute error was 0.33 eV (29% of the mean size) in rev-vdW-DF2, 0.49 (43%) in r²SCAN+rVV10, 0.33 (29%) in optB88-vdW and 0.29 (25%) in RPBE. In rev-vdW-DF2, all of them were too strong. RPBE's error is mostly that of NH₃ and two alkanes, which it binds too weakly or not at all. In rev-vdW-DF2, 7 differences between them of over 0.2 eV (0.61 on average) were 25% off, and 100% had the right sign. So rev-vdW-DF2 missed our pass mark (0.2 eV and 25%, with differences under 50% off and 85% right in sign). Trends between faces are barely tested. No measured case had a halogen, a precursor or a large ligand, or was on Mo or a compound.", "A random 75 early fragments were searched again, about three times as hard and from another seed. In rev-vdW-DF2 that found a state over 0.1 eV lower (3% of a mean formation energy) in 6 of them, by at most 0.8 eV. The larger ones among them had had about 50 to 65 starts on PET-MAD, where later ones have 112."], "adsorption_energy_eV": {"reaction": "F(g) → F*", "unpaired_electrons_in_the_gas": 1, "rev-vdW-DF2": -4.25, "r²SCAN+rVV10": -4.19, "optB88-vdW": -4.22, "RPBE": -3.79, "range": "0.46 eV, 11% of their mean size (0.06 eV without RPBE)", "signs": "agree"}, "formation_energy_eV": {"reaction": "HF(g) → F* + 0.5 H2(g)", "rev-vdW-DF2": -0.36, "r²SCAN+rVV10": -0.52, "optB88-vdW": -0.42, "RPBE": -0.1, "range": "0.42 eV, 120% of their mean size (0.16 eV without RPBE)", "signs": "agree"}, "desorption": {"about": "Whole, by detailed balance with an ideal gas, assuming that every collision sticks with no barrier, on 15 sites a nm². It may react sooner. The adsorbate's atoms vibrate harmonically on a rigid slab, with imaginary modes and those under 50 cm⁻¹ raised to that, which understates the entropy of what is loosely bound.", "°C": [200, 300, 400], "rev-vdW-DF2_zero_point_change_on_adsorbing_eV": 0.04, "free_energy_of_adsorption_at_10_Pa_eV": {"rev-vdW-DF2": [-3.25, -3.04, -2.84], "r²SCAN+rVV10": [-3.19, -2.98, -2.78], "optB88-vdW": [-3.21, -3.01, -2.8], "RPBE": [-2.78, -2.58, -2.37]}, "log10_rate_constant_per_s": {"rev-vdW-DF2": [-30.3, -22.5, -17.0], "r²SCAN+rVV10": [-29.7, -22.0, -16.6], "optB88-vdW": [-29.9, -22.2, -16.8], "RPBE": [-25.4, -18.4, -13.6], "range": [4.9, 4.1, 3.4], "range_without_RPBE": [0.6, 0.5, 0.4]}}, "in_rev-vdW-DF2": {"bonded": "F to 2 Ir", "bonds_to_the_slab_Å": {"F1–Ir(s)": [2.14, 2.14]}, "bader_charge_e": -0.59, "work_function_eV": {"clean": 5.53, "with_it": 5.74}, "d_band_centre_of_the_bonded_atoms_when_clean_eV": -1.9, "largest_move_of_a_slab_atom_Å": 0.05, "wavenumbers_cm-1": "105 191 384", "poses_and_their_eV_above_it_on_the_structures_mesh": [["F to 2 Ir", 0.0], ["F to 1 Ir", 0.08]], "structure_Å": "F1 0.00 0.00 1.62; Ir(s) 0.91 -1.10 0.03; Ir(s) -1.26 0.67 0.03"}, "run_times": ["a search for a fragment's poses with the learned potential PET-MAD (73 atoms): 86 s on 16 vCPUs (Intel Xeon).", "relaxations with a learned potential, and not DFT (73 atoms): 5 s on one shared H100.", "rev-vdW-DF2 relaxation of a slab, 3 runs (72 to 73 atoms): 37 to 120 s each on 16 vCPUs (AMD EPYC, Intel Xeon).", "rev-vdW-DF2 single point on a slab, with a search for lower electronic states, 4 runs (72 to 73 atoms): 26 to 293 s each on 16 vCPUs (AMD EPYC).", "r²SCAN+rVV10 single point on a slab, with a search for lower electronic states, 2 runs (72 to 73 atoms): 165 to 194 s each on 16 vCPUs (AMD EPYC).", "optB88-vdW single point on a slab, with a search for lower electronic states, 2 runs (72 to 73 atoms): 40 to 73 s each on 16 vCPUs (AMD EPYC, Intel Xeon).", "RPBE single point on a slab, with a search for lower electronic states, 2 runs (72 to 73 atoms): 46 to 47 s each on 16 vCPUs (AMD EPYC).", "rev-vdW-DF2 force constants of an adsorbate by finite differences in the DFT code (73 atoms): 164 s on 16 vCPUs (Intel Xeon)."]}